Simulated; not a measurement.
{"formula": "C7H6N6O6", "space_group": "P-1", "property": "relaxed structure and formation energy", "method": {"name": "r²SCAN+rVV10", "program": "dft", "known_error": "On molecular and organic crystals with hydrogen in our tests, none with a Hubbard U, it put 14 formation energies 0.1 eV per atom below their measured enthalpies, and made volumes 5% too small, on average. Its competing phases and elements may have used any of our builds. Put on one zero, their energies agreed within 0.13 meV per atom in nine of ten, but about one magnetic run in fifty ended in another state."}, "notes": ["The hull is built from a list of measured and predicted phases of these elements, in the same method. Most of those were relaxed by a learned potential and then loosely by DFT, which in a few left the potential's cell as it was.", "The formation energy leaves out zero-point energy, which matters with so much hydrogen, and in our tests those of compounds rich in N–H bonds lay 0.06 to 0.19 eV per atom below their measured enthalpies.", "The cohesive energy is relative to free atoms, and not to free molecules.", "An organic compound can lie far above the hull and still keep, since its bonds change only over high barriers.", "The groups are judged by their atoms' distances, and leave out bonds to metals.", "A label such as C1 counts that element's sites, in the structure's order.", "The formation energy is relative to graphite, H₂ molecules, O₂ molecules and N₂ molecules.", "Our list of phases has no other structure of this formula, so none was compared."], "caution": "Some of these results are doubtful; see the notes after them.", "values": {"formation_energy_eV_per_atom": -0.146, "energy_above_hull_meV_per_atom": 537, "cohesive_energy_eV_per_atom": 4.7, "band_gap_eV": 1.9, "gap_is_direct": false, "least_direct_gap_eV": 1.96, "density_g_per_cm3": 1.88, "volume_Å3_per_atom": 9.53, "magnetic_order": "none", "covalent_groups_of_non_metals_per_formula_unit": {"C7H6N6O6": 1}, "dimensions_of_bonding": 0, "is_polar": false, "nearest_neighbours_Å": {"H–N": 1.01, "C–H": 1.08, "O–N": 1.22, "C–N": 1.31}, "neighbours": {"C1, C2, C4 and C5": "2 C at 1.37 to 1.44 Å and 1 N at 1.31 to 1.46 Å", "C3 and C6": "1 H at 1.08 Å and 2 C at 1.37 to 1.40 Å (C–C–C 119°)", "C7": "3 N (2 at 1.33 and 1 at 1.34 Å)", "H1": "1 N at 1.02 Å, facing 1 O at 2.00 Å (N–H···O 164°)", "H2 and H3": "1 C at 1.08 Å", "H4, H5 and H6": "1 N at 1.01 Å, facing 1 O at 2.05 to 2.20 Å (N–H···O 131 to 171°)", "O1, O2, O3, O4, O5 and O6": "1 N at 1.22 to 1.24 Å", "N1": "2 C at 1.31 and 1.33 Å (127° apart)", "N2, N3 and N6": "2 O at 1.22 to 1.24 Å (123 to 124° apart) and 1 C at 1.43 to 1.46 Å", "N4 and N5": "2 H at 1.01 to 1.02 Å (115 to 118° apart) and 1 C at 1.33 to 1.34 Å"}, "lowest_mixture_of_other_formulas": [{"formula": "C3H3O3N3", "space_group": "C2/c", "share_of_atoms": 0.96, "formation_energy_eV_per_atom": -0.711, "structure_is_from": "the Materials Project"}, {"formula": "C", "share_of_atoms": 0.04}], "energy_above_that_mixture_meV_per_atom": 537}, "structure": {"cell": {"a": 7.445, "b": 7.6, "c": 8.922, "alpha": 104.16, "beta": 94.47, "gamma": 100.8}, "sites": [["C", "2i", 0.0596, 0.2523, 0.0953], ["C", "2i", 0.0576, 0.7208, 0.2099], ["C", "2i", 0.12, 0.8303, 0.9739], ["C", "2i", 0.127, 0.3548, 0.8705], ["C", "2i", 0.1768, 0.8109, 0.1182], ["C", "2i", 0.1837, 0.3483, 0.0184], ["C", "2i", 0.2361, 0.798, 0.4573], ["H", "2i", 0.1785, 0.0467, 0.4466], ["H", "2i", 0.2176, 0.9003, 0.9123], ["H", "2i", 0.3238, 0.4105, 0.0732], ["H", "2i", 0.3097, 0.5753, 0.5109], ["H", "2i", 0.3535, 0.0613, 0.5891], ["H", "2i", 0.4194, 0.7877, 0.637], ["O", "2i", 0.0143, 0.1333, 0.3048], ["O", "2i", 0.2659, 0.3739, 0.6517], ["O", "2i", 0.272, 0.3274, 0.3128], ["O", "2i", 0.3786, 0.5816, 0.8685], ["O", "2i", 0.4524, 0.7779, 0.2303], ["O", "2i", 0.449, 0.0245, 0.1499], ["N", "2i", 0.1016, 0.6934, 0.3462], ["N", "2i", 0.1192, 0.2382, 0.2472], ["N", "2i", 0.2662, 0.4429, 0.7905], ["N", "2i", 0.2725, 0.9842, 0.4893], ["N", "2i", 0.3287, 0.7152, 0.5421], ["N", "2i", 0.372, 0.876, 0.1705]], "relaxed_in": "r²SCAN+rVV10", "before_relaxation": {"source": "a measured one from the Crystallography Open Database", "space_group": "P-1", "cell": {"a": 7.66, "b": 7.732, "c": 9.041, "alpha": 104.04, "beta": 95, "gamma": 103.12}, "sites": [["C", "2i", 0.0577, 0.2486, 0.0925], ["C", "2i", 0.0598, 0.7153, 0.2045], ["C", "2i", 0.1221, 0.8273, 0.9739], ["C", "2i", 0.1241, 0.3516, 0.8732], ["C", "2i", 0.1776, 0.8053, 0.1159], ["C", "2i", 0.1831, 0.3402, 0.0166], ["C", "2i", 0.2301, 0.7852, 0.4506], ["H", "2i", 0.19, 0.016, 0.447], ["H", "2i", 0.2056, 0.8933, 0.9226], ["H", "2i", 0.3059, 0.3931, 0.0632], ["H", "2i", 0.306, 0.586, 0.514], ["H", "2i", 0.342, 0.04, 0.569], ["H", "2i", 0.388, 0.769, 0.618], ["O", "2i", 0.0096, 0.1267, 0.2993], ["O", "2i", 0.2606, 0.3618, 0.655], ["O", "2i", 0.2715, 0.3153, 0.3085], ["O", "2i", 0.3738, 0.582, 0.8653], ["O", "2i", 0.449, 0.7742, 0.2279], ["O", "2i", 0.4518, 0.021, 0.1518], ["N", "2i", 0.1037, 0.6759, 0.3367], ["N", "2i", 0.1174, 0.2305, 0.2437], ["N", "2i", 0.2622, 0.4378, 0.7909], ["N", "2i", 0.2704, 0.971, 0.4823], ["N", "2i", 0.3162, 0.7092, 0.5413], ["N", "2i", 0.3724, 0.871, 0.1695]]}}, "measured": ["Measured at 130 K: a = 7.660 Å, b = 7.732 Å, c = 9.041 Å, α = 104.04°, β = 95.00° and γ = 103.12° (Acta Crystallographica E, 2007; COD 2215012). The relaxed volume is 4.7% smaller. In the measured cell, the relaxed fractional coordinates put every atom but H within 0.15 Å of its measured place, and every H within 0.28 Å. A measured place of H is often rough, above all where it was found with X-rays, which hardly see H and put it too near the atom that it is bonded to."], "notes_on_the_results": {"notes": ["DFT reaches this structure both by itself and after a learned potential has taken the relaxation's first steps. No distortion of lower symmetry was looked for, except any that an order of spins or orbitals brings, so the crystal may be unstable against one.", "The strongest bonds, judged by their lengths, form separate C₇H₆O₆N₆ groups, and the shortest contact between those is H–O at 2.00 Å. Between atoms other than H it is O–O at 2.79 Å.", "No moments survive from a start with parallel spins.", "The band gap is indirect, from a point near k = (−0.5, 0.26, 0.34) to the zone-boundary point k = (0, 0, 0.5). The least direct gap lies at a point near k = (0.33, 0.2, −0.5). Here k is in the reciprocal axes of the conventional cell.", "In our tests on crystals of molecules, so narrow a gap in r²SCAN+rVV10 was typically 25 to 40% narrower than HSE06's, which may itself be too narrow."]}, "run_times": {"relaxation_and_ground_state": ["The learned potential PET-MAD, first guess at the structure, which DFT may not use (50 atoms): 26 s on 4 vCPUs (Intel Xeon).", "r²SCAN+rVV10 single point, 2 runs (50 atoms, 18 k-points, spin-polarised): 11 s each on 16 vCPUs (AMD EPYC).", "r²SCAN+rVV10 relaxation, 5 runs (50 atoms): from 8 s (18 k-points, 2 steps) to 55 s (18 k-points, 15 steps) on 16 vCPUs, summing to 1.9 min.", "r²SCAN+rVV10 single point with band energies, 2 runs (50 atoms, 18 k-points): 16 s (bands at 62 k-points) and 23 s (bands at 106 k-points) on 16 vCPUs (AMD EPYC).", "Together these used 49 vCPU-minutes."]}}